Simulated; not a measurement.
{"series": "B in the voids of amorphous Ta–Si–N with about 2.5 to 3 Ta to each Si", "what_changes": "the share of N", "about": "These values are gathered from the members' own records, and the series may have further members that aren't given here. A pair of members is compared in the methods that have both. The methods disagree on it if two put it in opposite orders, each by more than any stated margin, and it's otherwise too close to tell if one is within that margin. Signs are counted likewise. A percentage is null where the mean size is within the margin. Agreement between methods doesn't show that they're right.", "quantities": [{"quantity": "the mean solution energy of an extra atom that was put into a void, against its element, in eV", "methods_and_checks": ["Plane-wave PAW DFT, on paths that a learned potential proposed, in cells of 100 to 120 atoms that learned potentials quenched. The other methods are single points on them, and PBEsol's and RPBE's are scaled to their own volumes. This missed its check. It rests on three loose measurements of Cu's activation energy, with a mark of 25% on average. The last probably includes the energy of solution, and our mean top over the element is 58% under it. We found no value that we could use for amorphous Ta–N, Ta–Si–N, Ti–Si–N, W–N or a carbide. In 32 scored cases in metallic glasses the same barrier was on average 53% off, and too low in all. So these single hops' barriers and rates shouldn't be taken for those of long-range diffusion. No solution energy was checked. Sites differ, so in nitrides and carbides a case's mean solution energy has a standard error of about 0.24 eV (34% of its typical size), and its mean barrier one of 0.23 eV (18%). In other hosts those are 0.16 eV (26%) and 0.18 eV (16%)."], "members": [{"member": "amorphous Ta₇₅Si₂₅", "r²SCAN": -0.7, "PBEsol": -0.74, "RPBE": -0.63}, {"member": "amorphous Ta₅₀Si₂₀N₃₀", "note": "Its record has doubts on 2 of 6 places.", "r²SCAN": 0.39, "PBEsol": 0.29, "RPBE": 0.41}, {"member": "amorphous Ta₃₆Si₁₄N₅₀", "note": "Its record has doubts on 2 of 6 places.", "r²SCAN": 0.03, "PBEsol": -0.15, "RPBE": 0.1}], "agreement": {"margin": 0.05, "all methods": {"on_each_member's_sign": {"agree": 2, "disagree": 1}, "on_each_pair's_order": {"agree": 3, "disagree": 0}}, "PBEsol against r²SCAN": {"on_each_member's_sign": {"agree": 2, "disagree": 0, "too_close_to_tell": 1}, "on_each_pair's_order": {"agree": 3, "disagree": 0}, "mean_difference": -0.107, "mean_absolute_difference_as_percent_of_the_mean_size": 28.6, "mean_absolute_difference_in_changes_between_members_as_percent_of_their_mean_size": 12.8}, "RPBE against r²SCAN": {"on_each_member's_sign": {"agree": 2, "disagree": 0, "too_close_to_tell": 1}, "on_each_pair's_order": {"agree": 3, "disagree": 0}, "mean_difference": 0.0533, "mean_absolute_difference_as_percent_of_the_mean_size": 14.3, "mean_absolute_difference_in_changes_between_members_as_percent_of_their_mean_size": 4.6}}}, {"quantity": "the mean barrier of the lowest single hop that was found from where it came to rest, in eV", "methods_and_checks": ["Plane-wave PAW DFT, on paths that a learned potential proposed, in cells of 100 to 120 atoms that learned potentials quenched. The other methods are single points on them, and PBEsol's and RPBE's are scaled to their own volumes. This missed its check. It rests on three loose measurements of Cu's activation energy, with a mark of 25% on average. The last probably includes the energy of solution, and our mean top over the element is 58% under it. We found no value that we could use for amorphous Ta–N, Ta–Si–N, Ti–Si–N, W–N or a carbide. In 32 scored cases in metallic glasses the same barrier was on average 53% off, and too low in all. So these single hops' barriers and rates shouldn't be taken for those of long-range diffusion. No solution energy was checked. Sites differ, so in nitrides and carbides a case's mean solution energy has a standard error of about 0.24 eV (34% of its typical size), and its mean barrier one of 0.23 eV (18%). In other hosts those are 0.16 eV (26%) and 0.18 eV (16%)."], "members": [{"member": "amorphous Ta₇₅Si₂₅", "r²SCAN": 1.44, "PBEsol": 1.39, "RPBE": 1.3}, {"member": "amorphous Ta₅₀Si₂₀N₃₀", "note": "Its record has doubts on 2 of 6 places.", "r²SCAN": 0.95, "PBEsol": 0.95, "RPBE": 0.86}, {"member": "amorphous Ta₃₆Si₁₄N₅₀", "note": "Its record has doubts on 2 of 6 places.", "r²SCAN": 1.4, "PBEsol": 1.36, "RPBE": 1.36}], "agreement": {"margin": 0.05, "all methods": {"on_each_member's_sign": {"agree": 3, "disagree": 0}, "on_each_pair's_order": {"agree": 2, "disagree": 0, "too_close_to_tell": 1}}, "PBEsol against r²SCAN": {"on_each_member's_sign": {"agree": 3, "disagree": 0}, "on_each_pair's_order": {"agree": 2, "disagree": 0, "too_close_to_tell": 1}, "mean_difference": -0.03, "mean_absolute_difference_as_percent_of_the_mean_size": 2.4, "mean_absolute_difference_in_changes_between_members_as_percent_of_their_mean_size": 10.2}, "RPBE against r²SCAN": {"on_each_member's_sign": {"agree": 3, "disagree": 0}, "on_each_pair's_order": {"agree": 2, "disagree": 0, "too_close_to_tell": 1}, "mean_difference": -0.09, "mean_absolute_difference_as_percent_of_the_mean_size": 7.1, "mean_absolute_difference_in_changes_between_members_as_percent_of_their_mean_size": 20.4}}}, {"quantity": "the mean energy at that hop's top, against the guest's element, in eV", "methods_and_checks": ["Plane-wave PAW DFT, on paths that a learned potential proposed, in cells of 100 to 120 atoms that learned potentials quenched. The other methods are single points on them, and PBEsol's and RPBE's are scaled to their own volumes. This missed its check. It rests on three loose measurements of Cu's activation energy, with a mark of 25% on average. The last probably includes the energy of solution, and our mean top over the element is 58% under it. We found no value that we could use for amorphous Ta–N, Ta–Si–N, Ti–Si–N, W–N or a carbide. In 32 scored cases in metallic glasses the same barrier was on average 53% off, and too low in all. So these single hops' barriers and rates shouldn't be taken for those of long-range diffusion. No solution energy was checked. Sites differ, so in nitrides and carbides a case's mean solution energy has a standard error of about 0.24 eV (34% of its typical size), and its mean barrier one of 0.23 eV (18%). In other hosts those are 0.16 eV (26%) and 0.18 eV (16%)."], "members": [{"member": "amorphous Ta₇₅Si₂₅", "r²SCAN": 0.74, "PBEsol": 0.65, "RPBE": 0.67}, {"member": "amorphous Ta₅₀Si₂₀N₃₀", "note": "Its record has doubts on 2 of 6 places.", "r²SCAN": 1.34, "PBEsol": 1.25, "RPBE": 1.27}, {"member": "amorphous Ta₃₆Si₁₄N₅₀", "note": "Its record has doubts on 2 of 6 places.", "r²SCAN": 1.42, "PBEsol": 1.21, "RPBE": 1.46}], "agreement": {"margin": 0.05, "all methods": {"on_each_member's_sign": {"agree": 3, "disagree": 0}, "on_each_pair's_order": {"agree": 2, "disagree": 0, "too_close_to_tell": 1}}, "PBEsol against r²SCAN": {"on_each_member's_sign": {"agree": 3, "disagree": 0}, "on_each_pair's_order": {"agree": 2, "disagree": 0, "too_close_to_tell": 1}, "mean_difference": -0.13, "mean_absolute_difference_as_percent_of_the_mean_size": 11.1, "mean_absolute_difference_in_changes_between_members_as_percent_of_their_mean_size": 17.6}, "RPBE against r²SCAN": {"on_each_member's_sign": {"agree": 3, "disagree": 0}, "on_each_pair's_order": {"agree": 3, "disagree": 0}, "mean_difference": -0.0333, "mean_absolute_difference_as_percent_of_the_mean_size": 5.1, "mean_absolute_difference_in_changes_between_members_as_percent_of_their_mean_size": 16.2}}}]}